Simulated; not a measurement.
{"material": "amorphous Zr₄₇La₂₈Y₂₅ oxide", "family": "amorphous high-κ oxides", "design": {"base": "Zr", "second": "Y", "second_percent": 25, "third": "La", "third_percent": 28, "fourth": null, "fourth_percent": 0, "nitrogen": 0}, "nominal_atomic_percent": {"La": 10.24, "O": 63.44, "Y": 9.14, "Zr": 17.18}, "method": "One cell of this glass, which learned potentials quenched from the melt and DFT then relaxed. One cell's values scatter about the glass's. Springs kept the hot anions from pairing. So fast a quench leaves more disorder than a real glass has, and the composition may really crystallise or unmix. VASP then calculated the cells in r²SCAN+rVV10 at one k-point, without spin. A cell counts as relaxed if no force is over 0.15 eV/Å. A learned potential proposes how the ions follow a strain or a field, and directions in which it slides are pinned. That can leave one cell's modulus a fifth too high. The moduli are Voigt's averages, an upper bound. Neighbours are counted within 1.32 times the cation's usual distance to its three nearest anions, and their means are over the cations. The mean bond length averages each kind of bond's median. The formation energy is from the elements' crystals and molecules, whose runs had their own cutoff and k-meshes, with no correction. The electrons' responses are plain r²SCAN's. The spectrum is of independent electrons on a finer mesh, with the empty bands raised by HSE06's shift. Tauc's line is fitted where α is 30,000 to 200,000 per cm, and no gap is given where it ends well below the cells' lowest transitions. The index is at 633 nm, from ε∞ in a finite field, with that spectrum's dispersion.", "check_against_measurements": {"summary": "Against measurements on dense films and bulk glasses of oxides and oxynitrides, this method's mean error, and its root-mean-square error in a change, were: density 1% low and 5% (45 cases); Young's modulus 18% low and 21% (29 cases); index 1% high and 3% (34 cases); dielectric constant κ 3% low and 37% (76 cases); Tauc gap 13% low and 23% (31 cases, and 1 with no value). Over amorphous materials of all sorts, they were 1% high and 2% for 50 bond lengths, and 1% high and 13% for 53 coordination numbers. No formation energy or thermal conductivity was compared.", "properties": {"density": {"bar": "met", "least_change_taken_as_resolved": "12%"}, "Young's modulus": {"bar": "missed, with an error in a change of 21% (23% among films), against a bar of 11% and 64% for predicting no change", "least_change_taken_as_resolved": "26%"}, "refractive index": {"bar": "missed, with an error in a change of 4.1% among films, against a bar of 3.5% and 19% for predicting no change", "least_change_taken_as_resolved": "7%"}, "dielectric constant κ": {"bar": "missed, with an error in a change of 37% (45% among films), against a bar of 15% and 90% for predicting no change", "least_change_taken_as_resolved": "57%"}, "Tauc gap": {"bar": "missed, with an error in a change of 23%, against a bar of 9% and 39% for predicting no change", "least_change_taken_as_resolved": "26%"}, "mean bond length": {"bar": "missed, with an error in a change of 2.7% among films, against a bar of 2% and 22% for predicting no change", "least_change_taken_as_resolved": "4%"}, "mean coordination number": {"bar": "missed, with an error in a change of 13% (15% among films), against a bar of 10% and 69% for predicting no change", "least_change_taken_as_resolved": "17%"}}}, "known_limit": "In the comparison with measurements, five of nine films with much La or Zr had a calculated κ of 1.6 to 1.8 times the measured one, though two of LaLuO₃ had a third too little. So a rise in κ that comes from adding either may not be real.", "atoms_in_the_cell": {"La": 11, "O": 64, "Y": 9, "Zr": 17}, "density_g_per_cm3": 5.683, "youngs_modulus_gpa": 125.414, "mean_coordination": 6.432, "mean_bond_length_angstrom": 2.283, "formation_energy_ev_per_atom": -3.757, "static_dielectric_constant": 22.505, "refractive_index": 2.1, "tauc_gap_ev": 5.11, "bulk_modulus_gpa": 106.512, "shear_modulus_gpa": 48.097, "electronic_dielectric_constant": 4.268, "hse06_gap_between_levels_at_gamma_ev": 4.52, "failures": [], "structure_from_the_learned_potential": {"cubic_cell_side_angstrom": 11.274, "positions_angstrom": {"La": [[4.827, 7.873, 9.747], [10.503, 5.561, 10.655], [1.253, 8.491, 0.418], [1.451, 9.743, 3.851], [8.091, 1.869, 9.189], [9.977, 11.063, 6.149], [9.157, 8.654, 9.39], [10.687, 6.86, 6.015], [5.058, 8.359, 2.997], [2.974, 4.991, 0.885], [3.631, 0.034, 0.758]], "O": [[5.411, 11.113, 10.44], [5.377, 5.778, 11.154], [8.774, 11.082, 10.407], [2.815, 9.203, 1.992], [5.515, 10.535, 2.06], [9.649, 3.606, 3.383], [10.885, 1.597, 9.446], [7.916, 6.224, 9.959], [5.587, 2.165, 8.81], [10.775, 2.14, 6.196], [9.367, 3.88, 8.953], [9.834, 1.505, 1.267], [7.239, 7.356, 2.625], [6.24, 9.9, 4.74], [1.97, 8.036, 8.303], [9.501, 4.566, 6.416], [6.759, 1.822, 2.244], [3.292, 1.694, 2.315], [4.486, 5.623, 8.746], [5.46, 1.271, 4.579], [0.283, 0.685, 3.794], [7.178, 3.835, 4.91], [1.278, 1.294, 0.333], [7.424, 6.663, 6.686], [9.026, 9.275, 7.114], [9.048, 5.291, 1.157], [10.066, 6.641, 8.425], [3.707, 9.094, 4.82], [3.53, 4.746, 3.02], [4.551, 4.139, 5.827], [8.186, 10.343, 2.248], [3.835, 1.346, 6.784], [5.013, 7.849, 7.283], [0.611, 4.167, 9.528], [1.178, 8.313, 5.618], [3.2, 6.222, 6.514], [10.182, 9.65, 4.098], [2.97, 9.456, 10.372], [0.872, 11.038, 7.064], [8.084, 1.881, 6.829], [8.534, 8.185, 0.386], [6.708, 4.792, 2.323], [10.962, 10.2, 1.427], [8.657, 0.931, 4.278], [6.559, 4.372, 7.837], [2.749, 0.628, 9.405], [5.627, 6.569, 4.712], [3.53, 10.082, 7.454], [1.625, 2.634, 7.753], [2.691, 0.153, 4.797], [0.835, 5.13, 6.941], [9.286, 6.479, 3.995], [1.716, 6.425, 10.681], [5.969, 11.071, 7.172], [11.037, 7.096, 1.698], [0.673, 5.788, 4.217], [4.708, 3.337, 0.653], [0.137, 9.897, 9.937], [5.816, 8.181, 0.575], [6.882, 8.952, 9.156], [0.719, 4.232, 1.563], [1.776, 2.861, 4.664], [3.123, 3.732, 9.997], [7.25, 3.331, 10.752]], "Y": [[6.854, 8.953, 6.854], [4.99, 3.045, 2.874], [8.212, 3.217, 1.51], [7.022, 10.011, 0.282], [5.85, 2.554, 6.494], [1.273, 2.26, 2.569], [9.284, 8.296, 2.488], [2.253, 5.561, 8.638], [2.527, 4.829, 4.964]], "Zr": [[8.975, 2.936, 5.236], [5.344, 3.942, 10.13], [1.815, 10.059, 8.716], [6.788, 0.181, 3.393], [11.002, 3.617, 7.649], [3.013, 8.189, 6.524], [10.714, 5.328, 2.782], [8.27, 5.438, 8.116], [1.637, 2.345, 9.802], [5.314, 5.792, 6.773], [4.486, 10.959, 5.573], [9.922, 0.121, 2.802], [10.684, 0.324, 11.011], [7.288, 5.757, 4.016], [1.788, 1.459, 6.085], [4.683, 0.374, 8.64], [7.16, 6.452, 0.669]]}}, "structure_relaxed_by_dft": {"cubic_cell_side_angstrom": 11.273, "positions_angstrom": {"La": [[4.813, 7.869, 9.749], [10.518, 5.549, 10.673], [1.264, 8.491, 0.427], [1.448, 9.744, 3.865], [8.099, 1.877, 9.189], [9.964, 11.05, 6.139], [9.134, 8.646, 9.391], [10.667, 6.875, 6.03], [5.053, 8.365, 2.995], [2.99, 4.96, 0.875], [3.64, 0.067, 0.764]], "O": [[5.413, 11.122, 10.442], [5.329, 5.771, 11.194], [8.769, 11.093, 10.398], [2.816, 9.2, 2.002], [5.522, 10.541, 2.057], [9.668, 3.597, 3.381], [10.878, 1.6, 9.444], [7.852, 6.226, 9.954], [5.595, 2.162, 8.806], [10.778, 2.14, 6.19], [9.375, 3.889, 8.971], [9.852, 1.514, 1.276], [7.234, 7.353, 2.629], [6.237, 9.897, 4.731], [1.983, 8.031, 8.311], [9.495, 4.565, 6.431], [6.761, 1.827, 2.248], [3.27, 1.736, 2.314], [4.506, 5.613, 8.753], [5.453, 1.275, 4.574], [0.277, 0.688, 3.819], [7.183, 3.837, 4.903], [1.283, 1.284, 0.324], [7.437, 6.643, 6.667], [9.04, 9.236, 7.1], [9.049, 5.297, 1.157], [10.061, 6.633, 8.458], [3.702, 9.086, 4.825], [3.55, 4.787, 3.026], [4.557, 4.134, 5.816], [8.189, 10.347, 2.244], [3.833, 1.343, 6.786], [5.02, 7.842, 7.283], [0.629, 4.166, 9.526], [1.185, 8.297, 5.627], [3.209, 6.21, 6.529], [10.175, 9.652, 4.096], [2.967, 9.465, 10.369], [0.864, 11.031, 7.051], [8.095, 1.875, 6.826], [8.529, 8.184, 0.378], [6.718, 4.792, 2.316], [10.977, 10.206, 1.433], [8.655, 0.932, 4.278], [6.563, 4.358, 7.839], [2.749, 0.62, 9.389], [5.616, 6.574, 4.713], [3.525, 10.071, 7.45], [1.632, 2.634, 7.74], [2.696, 0.168, 4.787], [0.835, 5.137, 6.946], [9.284, 6.491, 4.003], [1.764, 6.431, 10.688], [5.967, 11.059, 7.165], [11.03, 7.099, 1.69], [0.676, 5.801, 4.22], [4.726, 3.302, 0.647], [0.129, 9.882, 9.938], [5.814, 8.176, 0.571], [6.867, 8.961, 9.141], [0.696, 4.242, 1.546], [1.772, 2.875, 4.648], [3.137, 3.712, 9.984], [7.253, 3.338, 10.754]], "Y": [[6.854, 8.941, 6.835], [4.994, 3.057, 2.885], [8.213, 3.218, 1.512], [7.013, 10.017, 0.276], [5.852, 2.543, 6.486], [1.24, 2.271, 2.562], [9.276, 8.297, 2.483], [2.264, 5.563, 8.638], [2.53, 4.841, 4.961]], "Zr": [[8.982, 2.935, 5.233], [5.343, 3.931, 10.117], [1.805, 10.057, 8.712], [6.788, 0.184, 3.399], [11.005, 3.621, 7.65], [3.018, 8.181, 6.531], [10.714, 5.339, 2.789], [8.262, 5.428, 8.128], [1.64, 2.338, 9.789], [5.321, 5.782, 6.774], [4.478, 10.959, 5.574], [9.921, 0.124, 2.8], [10.682, 0.318, 11.007], [7.284, 5.768, 4.025], [1.766, 1.469, 6.064], [4.685, 0.375, 8.634], [7.138, 6.439, 0.667]]}}, "run_times": ["melt and quench on the learned potential PET-MAD-S 1.6 (with VASP's single points, to correct its pressure), 6 runs (101 to 104 atoms): 3,866 to 8,899 s each on 4 vCPUs (AMD EPYC, Intel Xeon).", "r²SCAN+rVV10 relaxation in VASP, 6 runs (101 to 104 atoms): 620 to 2,541 s each on 16 vCPUs (AMD EPYC).", "r²SCAN response to a field in VASP, 4 runs (101 to 104 atoms): 1,755 to 3,298 s each on 16 vCPUs (AMD EPYC, Intel Xeon).", "r²SCAN+rVV10 force constants in VASP, 4 runs (101 to 104 atoms): 707 to 1,057 s each on 16 vCPUs (AMD EPYC, Intel Xeon).", "r²SCAN+rVV10 elastic constants in VASP, 6 runs (101 to 104 atoms): 1,125 to 2,900 s each on 16 vCPUs (AMD EPYC).", "HSE06 levels in VASP, 4 runs (101 to 104 atoms): 381 to 1,314 s each on 16 vCPUs (AMD EPYC).", "r²SCAN optical spectrum in VASP, 4 runs (101 to 104 atoms): 1,445 to 1,933 s each on 16 vCPUs (AMD EPYC, Intel Xeon)."]}